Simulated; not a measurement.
{"formula": "Y2SiO4(CO3)", "space_group": "P-1", "property": "Seebeck coefficient against doping and temperature", "of": {"carriers": "holes"}, "method": {"name": "Boltzmann equation at a constant relaxation time, on HSE06's bands with spin–orbit coupling, as our own script fitted them to its levels and r²SCAN's", "program": "The DFT code and BoltzTraP2 26.3.1"}, "notes": ["BoltzTraP2 interpolated the bands from 312 k-points that symmetry leaves distinct, and misses further points near the edges by about 2 meV.", "Each mass is that of one parabolic band with as many holes and the same conductivity or Seebeck coefficient.", "The values without an axis are for grains of all orientations side by side. In so low a symmetry the axes are the conductivity's principal ones, which are found anew at each doping and temperature.", "While one sign of carrier conducts, the coefficient depends on how the relaxation time changes with energy, and not on its length. The second set of values has scattering in proportion to the density of states, which in doped crystals missed measurements by more, nearly always falling short, and sometimes had the wrong sign.", "The highest power factor is sought among the dopings of 10¹⁷ to 10²¹ per cm³ that give the coefficient the carriers' own sign, and leave the Fermi level within 0.5 eV of the gap.", "Doping only moves the Fermi level in the static crystal's bands, which is crude at 10²¹ per cm³. Phonon drag and polarons are left out, and whether the crystal can be so doped or so heated isn't calculated.", "The remaining notes are on the crystal's structure and ground state.", "The gap in r²SCAN is typically 20 to 30% too narrow, by our tests."], "caution": "Some of these results are doubtful; see the notes after them.", "values": {"net_doping_per_cm3": [1e+18, 1e+19, 1e+20, 1e+21], "seebeck_coefficient_microvolt_per_K": {"300 K": [740, 542, 345, 152], "600 K": [780, 581, 382, 180], "900 K": [797, 599, 400, 197]}, "seebeck_coefficient_with_scattering_by_density_of_states_microvolt_per_K": {"300 K": [696, 498, 303, 134], "600 K": [782, 584, 386, 192], "900 K": [808, 610, 411, 212]}, "seebeck_coefficient_by_axis_microvolt_per_K": {"best conducting": {"300 K": [736, 538, 340, 149], "600 K": [777, 579, 380, 177], "900 K": [793, 594, 395, 192]}, "second": {"300 K": [745, 547, 349, 150], "600 K": [779, 580, 382, 179], "900 K": [799, 601, 402, 201]}, "third": {"300 K": [776, 578, 380, 181], "600 K": [804, 606, 407, 202], "900 K": [828, 629, 431, 229]}}, "conductivity_over_relaxation_time_1e18_per_ohm_m_s": {"300 K": [0.0049, 0.049, 0.48, 4.2], "600 K": [0.0033, 0.033, 0.33, 3.0], "900 K": [0.0025, 0.025, 0.25, 2.3]}, "conductivity_over_relaxation_time_by_axis_1e18_per_ohm_m_s": {"best conducting": {"300 K": [0.011, 0.11, 1.1, 9.3], "600 K": [0.0073, 0.073, 0.72, 6.5], "900 K": [0.0055, 0.055, 0.54, 5.0]}, "second": {"300 K": [0.0028, 0.027, 0.27, 2.5], "600 K": [0.0019, 0.019, 0.19, 1.7], "900 K": [0.0015, 0.015, 0.14, 1.3]}, "third": {"300 K": [0.00092, 0.0092, 0.092, 0.89], "600 K": [0.0008, 0.008, 0.08, 0.75], "900 K": [0.00069, 0.0069, 0.069, 0.66]}}, "fermi_level_below_the_valence_band_top_eV": {"300 K": [-0.17, -0.11, -0.05, 0.02], "600 K": [-0.38, -0.27, -0.15, -0.02], "900 K": [-0.61, -0.43, -0.25, -0.06]}, "conductivity_mass_in_electron_masses": {"300 K": [5.8, 5.8, 5.9, 6.7], "600 K": [8.5, 8.5, 8.6, 9.4], "900 K": [11, 11, 11, 12]}, "seebeck_mass_in_electron_masses": {"300 K": [6.8, 6.8, 6.7, 6.2], "600 K": [4.6, 4.6, 4.5, 4.0], "900 K": [3.5, 3.5, 3.5, 3.1]}, "highest_power_factor_over_relaxation_time_1e10_W_per_m_K2_s": {"300 K": 10, "600 K": 9.8, "900 K": 9.0}, "doping_at_that_power_factor_per_cm3": {"300 K": 7e+20, "600 K": 8e+20, "900 K": 1e+21}, "seebeck_coefficient_at_that_power_factor_microvolt_per_K": {"300 K": 183, "600 K": 197, "900 K": 201}, "gap_of_these_bands_eV": 6.88}, "structure": {"cell": {"a": 6.464, "b": 6.579, "c": 6.654, "alpha": 95.62, "beta": 116.35, "gamma": 92.57}, "sites": [["Y", "2i", 0.2437, 0.3317, 0.3113], ["Y", "2i", 0.2489, 0.0858, 0.7983], ["Si", "2i", 0.2365, 0.842, 0.2587], ["C", "2i", 0.3054, 0.5891, 0.7666], ["O", "2i", 0.0204, 0.2483, 0.9377], ["O", "2i", 0.1567, 0.7159, 0.75], ["O", "2i", 0.1679, 0.0161, 0.4114], ["O", "2i", 0.2348, 0.4031, 0.6653], ["O", "2i", 0.3727, 0.6679, 0.4072], ["O", "2i", 0.3862, 0.9667, 0.1591], ["O", "2i", 0.4774, 0.3538, 0.122]], "relaxed_in": "r²SCAN", "starting_structure": "a measured one from the Crystallography Open Database"}, "ground_state": {"method": "r²SCAN", "program": "dft", "energy_above_hull_meV_per_atom": 0, "magnetic_order": "none"}, "notes_on_the_results": {"notes": ["The holes are so heavy that they may hop rather than move in bands, which the calculation assumes.", "The bands are r²SCAN's, corrected by a fit to HSE06's own levels at 40 k-points. Near the edges the fit misses a point that is left out of it by about 4 meV, on average.", "The bands have a gap of 6.88 eV, against a gap of 5.58 eV in r²SCAN with spin–orbit coupling.", "Within 0.3 eV of their top, the valence bands have maxima at Γ (one valley) and at Γ (one valley, 0.25 eV lower)."], "on_the_method": {"known_error": "In our only tests with gaps over 1 eV in r²SCAN, on three oxides and TiCoSb, whose gaps reach 2.2 eV, it fell short of all 14 measured coefficients, typically by a third."}}, "run_times": {"this_property": ["r²SCAN+SOC single point with band energies, 6 runs (22 atoms, 48 k-points): from 22 s (bands at 10 k-points) to 62 s (bands at 80 k-points) on 16 vCPUs (AMD EPYC), summing to 4.2 min.", "Gaussian-process model of a hybrid's correction to the bands, 3 runs: 2 to 3 s each on 4 vCPUs (AMD EPYC), summing to 7 s.", "HSE06+SOC single point with band energies, 2 runs (22 atoms, 18 k-points, light settings): 3.5 min (bands at 12 k-points) and 3.9 min (bands at 18 k-points) on 16 vCPUs (AMD EPYC).", "BoltzTraP2, band interpolation and Boltzmann transport (22 atoms, 17 bands, 312 irreducible k-points): 5 s on 4 vCPUs (AMD EPYC).", "BoltzTraP2, band interpolation and search for valleys (22 atoms, 17 bands, 312 irreducible k-points): 3 s on 4 vCPUs (AMD EPYC).", "Together these used 3.1 vCPU-hours."]}}